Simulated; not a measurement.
{"formula": "MgCoGeO4", "space_group": "Imma", "property": "relaxed structure and formation energy", "method": {"name": "r²SCAN+U (U = 2.3 eV on Co)", "program": "dft", "known_error": "On oxides and halides with a U in our tests, it missed measured formation enthalpies by 0.03 eV per atom and volumes by 1% on average. Its competing phases and elements may have used any of our builds. Put on one zero, their energies agreed within 0.13 meV per atom in nine of ten, but about one magnetic run in fifty ended in another state."}, "notes": ["A learned potential took the relaxation's first steps, and DFT finished it. No distortion of lower symmetry was looked for, except any that an order of spins or orbitals brings, so the crystal may be unstable against one.", "The hull is built from a list of measured and predicted phases of these elements, in the same method. Most of those were relaxed by a learned potential and then loosely by DFT, which in a few left the potential's cell as it was.", "The energies of the metals with a U, and of O₂, F₂ and Cl₂, each have a shift that is fitted to measured formation enthalpies.", "A label such as O1 counts that element's sites, in the structure's order.", "The formation energy is relative to hcp Mg, Co's fitted energy, diamond Ge and O₂'s fitted energy.", "Our list of phases has no other structure of this formula, so none was compared.", "Its gap is called direct or indirect in the zone of the magnetic cell, which is twice as large as the crystal's primitive cell and folds its bands.", "In our tests on oxides, the gap in r²SCAN with a U missed measured ones by 0.5 eV on average, and was about as often too wide as too narrow.", "r²SCAN+U can choose the wrong magnetic order, or give one to a crystal that really has none."], "caution": "Some of these results are doubtful; see the notes after them.", "values": {"formation_energy_eV_per_atom": -2.082, "energy_above_hull_meV_per_atom": 38, "band_gap_eV": 2.27, "gap_is_direct": true, "least_direct_gap_eV": 2.27, "density_g_per_cm3": 4.98, "volume_Å3_per_atom": 10.48, "magnetic_order": "antiferromagnetic", "kind_of_order_is_decided_in_this_method": true, "net_moment_μB_per_formula_unit": 0.0, "dimensions_of_bonding": 3, "is_polar": false, "nearest_neighbours_Å": {"Ge–O": 1.85, "Mg–O": 1.96, "Co–O": 2.05}, "neighbours": {"Mg": "4 O (2 at 1.96 and 2 at 2.02 Å) [MgO₄ tetrahedron, angles 101 to 112°]", "Co": "6 O (4 at 2.05 and 2 at 2.15 Å) [CoO₆ octahedron, angles 79 to 101°]", "Ge": "6 O (2 at 1.85 and 4 at 1.96 Å) [GeO₆ octahedron, angles 83 to 97°]", "O1": "2 Ge at 1.96 Å, 1 Mg at 2.02 Å and 1 Co at 2.15 Å", "O2": "1 Ge at 1.85 Å, 1 Mg at 1.96 Å and 2 Co at 2.05 Å"}, "shortest_distances_of_other_pairs_Å": {"Ge–Ge": 2.92, "Co–Co": 2.93, "Co–Ge": 2.98, "Mg–Co": 3.4, "Mg–Ge": 3.42, "Mg–Mg": 3.49}, "lowest_mixture_of_other_formulas": [{"formula": "Co2GeO4", "space_group": "Fd-3m", "share_of_atoms": 0.5, "formation_energy_eV_per_atom": -1.586, "structure_is_from": "the Materials Project"}, {"formula": "Mg2GeO4", "space_group": "Fd-3m", "share_of_atoms": 0.5, "formation_energy_eV_per_atom": -2.652, "structure_is_from": "the Materials Project"}], "energy_above_that_mixture_meV_per_atom": 38}, "structure": {"cell": {"a": 5.84, "b": 5.854, "c": 8.58}, "sites": [["Mg", "4e", 0, 0.25, 0.611], ["Co", "4a", 0, 0, 0], ["Ge", "4c", 0.25, 0.25, 0.25], ["O", "8h", 0, 0.0278, 0.2499], ["O", "8i", 0.2409, 0.25, 0.0339]], "relaxed_in": "r²SCAN+U (U = 2.3 eV on Co)", "before_relaxation": {"source": "a calculated one from the Alexandria database", "space_group": "Imma", "cell": {"a": 5.916, "b": 5.922, "c": 8.655}, "sites": [["Mg", "4e", 0, 0.25, 0.6108], ["Co", "4a", 0, 0, 0], ["Ge", "4c", 0.25, 0.25, 0.25], ["O", "8h", 0, 0.0268, 0.2503], ["O", "8i", 0.2384, 0.25, 0.0324]]}}, "notes_on_the_results": {"notes": ["Through its 4 O, Mg shares corners with 6 Co and 6 Ge. Through its 6 O, Co shares edges with 2 Co and 4 Ge, and corners with 6 Mg. Through its 6 O, Ge shares edges with 4 Co and 2 Ge, and corners with 6 Mg.", "Occupations of the d shells' natural orbitals, out of 1 for each spin, with U = 2.3 eV on Co: Co, majority 1.00 × 4, 0.99 and minority 0.99 × 2, 0.16, 0.11, 0.04.", "The electrons with a U may settle in several states, and this is the lowest that a search found in this cell."]}, "run_times": {"relaxation_and_ground_state": ["The learned potential PET-OMat, first guess at the structure, which DFT may not use (14 atoms): 10 s on 4 vCPUs (Intel Xeon).", "r²SCAN+U single point, 12 runs: from 6 s (14 atoms, 72 k-points, light settings) to 24 s (14 atoms, 245 k-points, spin-polarised) on 4 vCPUs (AMD EPYC), summing to 2.8 min.", "r²SCAN+U single point, 6 runs (spin-polarised): from 8 s (28 atoms, 32 k-points, light settings) to 20 s (28 atoms, 150 k-points) on 16 vCPUs (AMD EPYC), summing to 74 s.", "r²SCAN+U search for the lowest filling of the orbitals, 2 runs (spin-polarised, light settings): 18 s (28 atoms, 8 k-points) and 65 s (14 atoms, 16 k-points) on 4 vCPUs (AMD EPYC).", "r²SCAN+U relaxation, 2 runs (spin-polarised): 14 s (14 atoms, 72 k-points, 7 steps) and 30 s (28 atoms, 150 k-points, 5 steps) on 16 vCPUs (AMD EPYC).", "r²SCAN+U single point with band energies, 2 runs (28 atoms, 150 k-points, spin-polarised): 16 s (bands at 4 k-points) and 27 s (bands at 72 k-points) on 16 vCPUs (AMD EPYC).", "Together these used 60 vCPU-minutes."]}}